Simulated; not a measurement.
{"formula": "WSi2", "space_group": "I4/mmm", "property": "the elastic constants, and the bulk, shear and Young's moduli", "method": {"name": "small strains, starting from the crystal as relaxed in r²SCAN+rVV10", "program": "our DFT code", "run_in": "r²SCAN+rVV10", "as_run": ["Our DFT code strained the relaxed crystal, in r²SCAN+rVV10."], "in_general": "The cell is strained slightly along each independent direction, its atoms are relaxed, and the elastic constants are read from the stresses, in the ground state's own method and magnetic order. The moduli are Hill's means for a dense polycrystal at 0 K. They say how a perfect crystal gives at first, and nothing of when it yields or breaks. Our DFT code, VASP or ABINIT gives the forces and stresses, and our own scripts fit the constants to them. Outside our DFT code they also relax the atoms, and they correct VASP's stress for its cutoff."}, "notes": ["Our DFT code strained the relaxed crystal, in r²SCAN+rVV10."], "structure": {"cell": {"a": 3.206, "c": 7.795}, "sites": [["W", "2a", 0, 0, 0], ["Si", "4e", 0, 0, 0.3348]], "relaxed_in": "r²SCAN+rVV10", "starting_structure": "a measured one from the Crystallography Open Database"}, "values": {"bulk_modulus_in_GPa": 238, "shear_modulus_in_GPa": 211, "Young's_modulus_in_GPa": 489}, "notes_on_the_results": {"notes": ["Elastic constants in GPa (atoms relaxed under strains of about 2%, x along a and y in the plane of a and b): C₁₁ = 457, C₁₂ = 123, C₁₃ = 101, C₃₃ = 594, C₄₄ = 224, C₆₆ = 222.", "A polycrystal, by Hill's mean: bulk modulus 238 GPa, shear modulus 211 GPa, Young's modulus 489 GPa, Poisson's ratio 0.16."]}, "run_times": {"this_calculation": ["Our DFT code, r²SCAN+rVV10 relaxation in a fixed cell for the elastic constants, 4 runs (3 atoms, 23×23×23 k-mesh, 3 steps): 14 to 30 s each on 16 vCPUs (AMD EPYC), summing to 90 s."]}}